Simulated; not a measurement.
{"formula": "GaAl7O12", "space_group": "R-3", "property": "quasiparticle band gap", "method": {"name": "G₀W₀ from r²SCAN, without phonons or spin–orbit coupling, but for the values that name the coupling", "program": "dft", "known_error": "In our tests on 11 crystals to which it gave over 7 eV, G₀W₀ from r²SCAN missed the measured band gap by 0.45 eV on average and by up to 0.9, and was too wide in all five oxides and too narrow in three of four fluorides."}, "notes": ["Whether the gap is direct is left open, since the calculated cell is nearly 4 copies of a smaller one, whose bands it folds together.", "For the gap with spin–orbit coupling, each band edge is moved as the coupling moves it in r²SCAN.", "Excitons absorb light below this gap: by some tens of meV in a covalent semiconductor, by up to several tenths of an eV in an oxide, and by 1 to 4 eV where molecular ions or separate groups, such as NO₂⁻ or VO₄³⁻, hold them.", "The DFT code gives the quasiparticle levels, and our own scripts extrapolate them in plane waves and k-points and interpolate them onto a denser mesh of k-points."], "values": {"band_gap_eV": 8.84, "gap_type": null, "least_direct_gap_eV": null, "numerical_error_eV": 0.07, "quasiparticle_weight_at_valence_top": 0.82, "quasiparticle_weight_at_conduction_bottom": 0.86, "gap_between_the_same_states_in_r²SCAN_eV": 6.36, "gap_between_the_same_states_with_bare_exchange_eV": 16.5, "band_gap_with_spin_orbit_eV": 8.84}, "structure": {"cell": {"a": 9.575, "c": 13.056}, "sites": [["Ga", "6c", 0, 0, 0.1435], ["Al", "6c", 0, 0, 0.3511], ["Al", "18f", 0.0017, 0.5011, 0.1475], ["Al", "18f", 0.0024, 0.5004, 0.3514], ["O", "18f", 0.0005, 0.347, 0.7513], ["O", "18f", 0.0025, 0.1565, 0.2523], ["O", "18f", 0.0138, 0.179, 0.5833], ["O", "18f", 0.0139, 0.8276, 0.0815]], "relaxed_in": "r²SCAN", "starting_structure": "an ordered model of a disordered alloy, made by putting other elements into a structure from the Materials Project or the Crystallography Open Database and relaxing it with the learned potential PET-OMat"}, "ground_state": {"method": "r²SCAN", "program": "dft", "energy_above_hull_meV_per_atom": 8, "band_gap_eV": 6.36, "magnetic_order": "none"}, "notes_on_the_results": {"notes": ["On 16 k-points, with the screening and the empty bands cut off at 100 eV, G₀W₀'s gap is an unconverged 8.47 eV. Extrapolating the mesh, from 8 and 16 points, changes that by −0.02 eV. Extrapolating the basis, by runs with harder PAW files and cutoffs of up to 260 eV on a coarser mesh, and by a remainder that is fitted to higher cutoffs in small cells, changes it by +0.38 eV. An edge lies between the mesh's points, where the correction is interpolated. The numerical error is about ±0.07 eV, mostly from the basis.", "Spin–orbit coupling changes r²SCAN's gap by under 0.02 eV."]}, "run_times": {"this_property": ["G₀W₀@r²SCAN quasiparticle energies with their ground state, 2 runs (40 atoms, 891 bands, 100 eV screening cutoff): 21 s (4 k-points) and 41 s (2×2×2 k-mesh) on 4 vCPUs (AMD EPYC).", "G₀W₀@r²SCAN quasiparticle energies with their ground state, 3 runs (40 atoms): from 21 s (4 k-points, 1,014 bands, 105 eV screening cutoff) to 34 s (4 k-points, 1,833 bands, 165 eV screening cutoff) on 16 vCPUs (AMD EPYC), summing to 79 s.", "G₀W₀@r²SCAN quasiparticle energies with their ground state (40 atoms, 4 k-points, 3,460 bands, 260 eV screening cutoff): 1.7 min on 60 vCPUs (Intel Xeon).", "r²SCAN single point with band energies, 2 runs (40 atoms, 32 k-points): 11 s (bands at 1 k-point) and 12 s (bands at 2 k-points) on 4 vCPUs (AMD EPYC).", "r²SCAN+SOC single point with band energies (40 atoms, 32 k-points, with a search for the band edges over many further k-points): 22 s on 16 vCPUs (AMD EPYC).", "Together these used 2.2 vCPU-hours."]}}